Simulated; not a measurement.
{"material": "amorphous SiO₂/largely crystalline HfO₂ with an oxide layer of 75% Gd and 25% Ge", "family": "dipole layers between amorphous silica and largely crystalline hafnia", "design": {"dopant": "Ge", "codopant": "Gd", "share": 75}, "added_cations_1e14_per_cm2": {"Gd": 5.44, "Ge": 1.81}, "method": "Learned potentials made this structure. NEP89 quenched the two films, and PET-MAD relaxed them, and then, with every mass set to 25 u, melted the middle of the stack at 5000 K, held it at 3200 K for 4.5 ps, cooled it to 1400 K in 9 ps and then to 100 K, and relaxed it. r²SCAN in VASP at 420 eV (PAW, Γ point, dipole correction) then relaxed it for up to 12 steps, towards 0.12 eV/Å. Atoms tagged 0 stayed where the potentials put them, and those tagged 2 moved as one body. A threshold shift is the vacuum step of a blank, which is the same stack with a layer of HfO₂, less this stack's. The learned potential is poor for open 4f shells, so it melted Y in place of Gd, and only the DFT relaxation tells the two apart. There Gd is trivalent, with its 4f electrons held in the core, so their levels are left out of the gap. Our DFT code has no PAW file of Eu, Gd or Yb with 4f in the core, so VASP calculated these cells. The undoped ones are our DFT code's.", "check_against_measurements": "This method missed its check: for six elements, differences between mean shifts were 0.32 V off, where 0.25 was allowed and predicting no change gives 0.44. That supports a large change's direction, and not its size. The other quantities are unchecked. Measured with Gd alone, in other stacks: about −0.35 V from a cap of unknown dose, though +0.11 V without the gate's silicon overlayer (Caraveo-Frescas et al., Applied Physics Letters, 2012). No measured shift was compared for Ge.", "limits": "There is no silicon channel, gate metal or fixed charge, and the layer was put at the interface by hand. The potentials have no explicit long-range electrostatics. PET-MAD's energies favour large dipoles more than r²SCAN's do, so it probably exaggerates differences between layers. The slab's free faces can set its gap. The melt's height is fixed by an assumed volume for each oxide, which the added thickness mostly repeats.", "note": "This is one small glass. Its step scatters from glass to glass by 0.6 to 1.2 V, depending on the layer, so only the mean of many is a prediction. A state's shares are of its weight inside VASP's PAW spheres, and another division would give other shares.", "zero_of_the_shifts": "The blank only adds HfO₂ to HfO₂, which should shift nothing, yet its vacuum step lies 0.26 ± 0.05 V from that of the stack with no layer, for an unknown cause. So the zero of these shifts is unsure by about that much, and those from the blank were mostly more negative than the measured ones.", "threshold_shift_of_all_cells_V": {"mean": -0.382, "standard_error": 0.074, "cells": 127, "mean_from_the_stack_with_no_layer": -0.122}, "r2SCAN": {"vacuum_step_hafnia_less_silica_eV": -1.793, "slab_gap_eV": 4.08, "highest_filled_state_shares": {"O": 0.95, "Si": 0.0, "Hf": 0.01, "Gd": 0.02, "Ge": 0.01}, "lowest_empty_state_shares": {"O": 0.14, "Si": 0.0, "Hf": 0.86, "Gd": 0.0, "Ge": 0.0}, "threshold_shift_V": -0.029, "largest_force_left_eV_per_angstrom": 0.443, "dopants": {"Gd": {"effective_coordination_number": 5.16, "oxygen_bond_angstrom": 2.281, "share_of_its_oxygens_on_Si": 0.62, "share_of_its_oxygens_on_Hf": 0.31}, "Ge": {"effective_coordination_number": 3.96, "oxygen_bond_angstrom": 1.759, "share_of_its_oxygens_on_Si": 0.5, "share_of_its_oxygens_on_Hf": 0.25}}, "Si_O_Si_bridges": 40, "oxygens_on_one_Si": 16, "O_O_bonds": 0}, "structure_from_the_learned_potentials": {"cell_angstrom": [10.5, 10.5, 29.0], "elements": "O O Si O O O O O O Si Si Si Si O O Si O Si O O O Si Si O O Si O O Si O O O O Si O Si Si O O Si O O O O O O O O Si O O O Si O O O O Si Si Si Si O Si Si O O O O O Si O O Hf O O Hf O Hf Hf O O O Hf Hf O O Hf O Hf O Hf O O O Hf O Hf O O O O O Hf O O O O O O O O O O O O O O O O Hf O O Hf Hf O O O Hf O O Hf Hf O O O Hf O O Hf Hf O Hf Hf Hf Gd O Gd O Gd Gd O O O Ge O O Gd O Ge O O O O Gd O", "tags": "110010010100100011101110111010101001111001101001011001010110000100111010212121212121211122222212111112212222111211112111111211222211222212212122111111111111111111111", "positions_angstrom": [[9.77, 1.76, 16.184], [4.282, 8.694, 9.778], [0.344, 5.976, 6.082], [9.718, 9.804, 5.27], [4.184, 4.003, 10.344], [4.152, 6.838, 7.768], [7.251, 0.693, 5.154], [10.133, 2.783, 13.5], [0.529, 8.757, 7.389], [8.272, 9.079, 10.422], [0.458, 9.596, 8.761], [3.5, 6.407, 6.341], [2.998, 4.836, 13.564], [6.832, 5.11, 6.632], [0.654, 3.058, 7.813], [5.507, 4.121, 6.5], [7.192, 10.034, 9.63], [9.303, 10.196, 13.2], [7.793, 5.6, 8.974], [6.113, 8.684, 7.774], [2.916, 2.244, 8.676], [4.331, 2.863, 9.154], [7.82, 5.912, 10.562], [4.323, 5.068, 5.884], [4.018, 8.131, 14.12], [2.644, 7.826, 13.404], [4.485, 4.9, 12.92], [5.189, 3.599, 8.008], [1.282, 2.045, 8.921], [5.562, 2.706, 5.628], [6.473, 5.177, 11.219], [8.28, 10.356, 7.358], [5.521, 2.697, 12.073], [6.818, 10.139, 8.041], [4.544, 0.043, 5.238], [3.275, 1.475, 15.33], [5.092, 1.155, 11.371], [8.568, 9.759, 11.849], [9.663, 9.081, 9.58], [5.759, 1.071, 5.791], [3.595, 9.379, 7.388], [2.21, 6.242, 13.206], [0.326, 0.092, 13.016], [9.48, 6.137, 7.011], [3.524, 0.392, 11.276], [8.721, 3.647, 7.362], [3.735, 7.748, 5.379], [1.763, 9.4, 9.732], [0.486, 8.895, 5.754], [1.019, 2.223, 10.493], [7.729, 7.557, 10.666], [1.92, 6.02, 6.559], [4.563, 8.34, 8.192], [9.094, 9.031, 14.336], [1.916, 9.595, 5.31], [5.212, 1.641, 9.822], [0.292, 7.362, 5.185], [3.075, 9.369, 10.658], [5.198, 4.255, 11.596], [8.717, 0.44, 5.886], [3.476, 9.358, 5.76], [0.119, 4.393, 5.603], [10.071, 3.192, 6.597], [9.203, 2.229, 14.715], [9.642, 1.796, 5.884], [0.574, 0.648, 8.385], [2.631, 8.487, 11.932], [1.25, 8.276, 14.258], [5.975, 0.281, 12.34], [8.234, 5.179, 7.499], [8.466, 0.924, 13.945], [5.866, 0.78, 7.388], [6.604, 5.872, 22.319], [10.092, 8.34, 20.065], [4.856, 6.985, 22.028], [6.608, 6.744, 18.291], [6.603, 4.499, 23.791], [4.726, 4.317, 19.732], [1.357, 3.208, 23.419], [6.576, 8.196, 20.067], [3.106, 4.499, 23.79], [6.601, 0.31, 20.032], [8.356, 8.458, 23.415], [3.244, 1.684, 18.455], [1.358, 9.713, 21.832], [5.13, 8.118, 18.027], [8.535, 4.209, 19.659], [1.661, 3.194, 17.693], [3.104, 5.872, 22.316], [3.105, 9.749, 23.791], [10.106, 0.625, 22.315], [10.105, 4.501, 23.792], [3.106, 2.058, 23.846], [6.606, 7.308, 23.844], [1.322, 9.653, 19.773], [1.357, 4.463, 21.835], [10.137, 7.006, 18.496], [10.117, 5.589, 20.158], [3.136, 10.4, 15.7], [5.255, 2.623, 18.808], [4.684, 0.147, 18.184], [8.354, 4.463, 21.836], [8.356, 3.208, 23.419], [1.216, 8.331, 18.264], [10.106, 2.06, 23.843], [3.105, 7.308, 23.842], [4.856, 1.736, 22.028], [10.106, 7.311, 23.843], [7.882, 3.2, 14.93], [1.759, 2.091, 15.112], [3.024, 7.887, 16.581], [8.354, 9.713, 21.831], [8.385, 0.128, 18.119], [1.333, 0.492, 18.092], [10.208, 7.477, 16.363], [3.049, 0.399, 20.182], [8.355, 6.987, 22.027], [1.402, 5.801, 18.215], [3.073, 5.611, 20.208], [6.523, 1.173, 17.998], [3.151, 8.355, 19.833], [6.671, 5.228, 19.971], [9.869, 1.525, 18.23], [6.605, 0.622, 22.318], [8.008, 2.645, 18.459], [3.001, 3.112, 19.858], [10.105, 9.751, 23.785], [1.357, 8.458, 23.415], [4.855, 9.71, 21.834], [1.357, 1.74, 22.028], [8.295, 9.352, 19.754], [1.394, 4.351, 19.61], [4.856, 4.461, 21.833], [6.606, 2.058, 23.844], [6.606, 9.749, 23.79], [4.856, 8.456, 23.417], [10.266, 3.066, 19.568], [8.355, 1.739, 22.027], [3.105, 0.622, 22.319], [3.123, 6.993, 18.338], [1.355, 6.988, 22.026], [4.924, 9.376, 19.754], [10.104, 5.873, 22.319], [4.856, 3.207, 23.417], [10.49, 4.779, 12.755], [8.683, 5.368, 18.042], [6.255, 1.587, 14.09], [2.907, 4.585, 15.179], [8.456, 5.191, 15.823], [1.41, 9.288, 16.352], [4.701, 5.61, 18.229], [6.232, 0.537, 16.074], [2.041, 3.829, 12.75], [10.087, 7.65, 14.638], [0.103, 4.478, 15.566], [8.315, 7.905, 18.304], [1.637, 1.679, 12.503], [3.896, 2.226, 16.601], [1.566, 3.675, 15.978], [6.819, 6.49, 16.367], [9.367, 6.244, 13.97], [4.006, 1.642, 13.926], [9.132, 5.316, 11.249], [4.836, 8.972, 15.946], [10.095, 0.396, 20.106]]}, "structure_after_r2SCAN": {"cell_angstrom": [10.5, 10.5, 29.0], "elements": "O O Si O O O O O O Si Si Si Si O O Si O Si O O O Si Si O O Si O O Si O O O O Si O Si Si O O Si O O O O O O O O Si O O O Si O O O O Si Si Si Si O Si Si O O O O O Si O O Hf O O Hf O Hf Hf O O O Hf Hf O O Hf O Hf O Hf O O O Hf O Hf O O O O O Hf O O O O O O O O O O O O O O O O Hf O O Hf Hf O O O Hf O O Hf Hf O O O Hf O O Hf Hf O Hf Hf Hf Gd O Gd O Gd Gd O O O Ge O O Gd O Ge O O O O Gd O", "tags": "110010010100100011101110111010101001111001101001011001010110000100111010212121212121211122222212111112212222111211112111111211222211222212212122111111111111111111111", "positions_angstrom": [[9.75, 1.796, 16.033], [4.294, 8.668, 9.778], [0.344, 5.976, 6.082], [9.718, 9.804, 5.27], [4.155, 3.966, 10.311], [4.152, 6.838, 7.768], [7.251, 0.693, 5.154], [10.114, 2.65, 13.261], [0.529, 8.757, 7.389], [8.28, 9.075, 10.435], [0.458, 9.596, 8.761], [3.5, 6.407, 6.341], [2.965, 4.768, 13.407], [6.832, 5.11, 6.632], [0.654, 3.058, 7.813], [5.507, 4.121, 6.5], [7.208, 10.041, 9.64], [9.336, 10.16, 13.257], [7.716, 5.656, 8.918], [6.113, 8.684, 7.774], [2.908, 2.215, 8.647], [4.32, 2.834, 9.119], [7.777, 5.928, 10.501], [4.323, 5.068, 5.884], [3.987, 7.807, 13.984], [2.597, 7.671, 13.265], [4.484, 4.838, 12.861], [5.189, 3.599, 8.008], [1.28, 2.041, 8.896], [5.562, 2.706, 5.628], [6.438, 5.212, 11.171], [8.28, 10.356, 7.358], [5.612, 2.684, 11.937], [6.818, 10.139, 8.041], [4.544, 0.043, 5.238], [3.309, 1.517, 15.128], [5.116, 1.139, 11.308], [8.646, 9.675, 11.896], [9.672, 9.092, 9.594], [5.759, 1.071, 5.791], [3.595, 9.379, 7.388], [2.153, 6.129, 12.925], [0.397, -0.009, 13.205], [9.48, 6.137, 7.011], [3.544, 0.374, 11.223], [8.721, 3.647, 7.362], [3.735, 7.748, 5.379], [1.772, 9.39, 9.709], [0.486, 8.895, 5.754], [0.99, 2.223, 10.456], [7.72, 7.565, 10.653], [1.92, 6.02, 6.559], [4.563, 8.34, 8.192], [9.2, 9.041, 14.464], [1.916, 9.595, 5.31], [5.199, 1.595, 9.752], [0.292, 7.362, 5.185], [3.087, 9.362, 10.623], [5.208, 4.234, 11.526], [8.717, 0.44, 5.886], [3.476, 9.358, 5.76], [0.119, 4.393, 5.603], [10.071, 3.192, 6.597], [9.21, 2.277, 14.556], [9.642, 1.796, 5.884], [0.574, 0.648, 8.385], [2.602, 8.526, 11.907], [1.228, 8.074, 14.164], [5.98, 0.246, 12.281], [8.234, 5.179, 7.499], [8.467, 0.895, 13.902], [5.866, 0.78, 7.388], [6.446, 5.882, 22.047], [9.967, 8.374, 19.818], [4.697, 6.996, 21.756], [6.472, 6.817, 18.123], [6.444, 4.509, 23.519], [4.57, 4.379, 19.486], [1.198, 3.219, 23.147], [6.432, 8.23, 19.808], [2.948, 4.51, 23.518], [6.447, 0.321, 19.814], [8.197, 8.469, 23.143], [3.117, 1.733, 18.276], [1.2, 9.724, 21.56], [4.944, 8.135, 17.864], [8.372, 4.263, 19.418], [1.592, 3.305, 17.483], [2.946, 5.882, 22.044], [2.946, 9.759, 23.519], [9.947, 0.636, 22.043], [9.947, 4.512, 23.52], [2.947, 2.069, 23.574], [6.447, 7.319, 23.572], [1.152, 9.665, 19.461], [1.198, 4.473, 21.563], [9.971, 7.055, 18.222], [9.946, 5.628, 19.882], [3.241, 10.406, 15.313], [5.136, 2.686, 18.642], [4.552, 0.213, 18.006], [8.195, 4.474, 21.564], [8.197, 3.218, 23.146], [0.841, 8.524, 17.8], [9.947, 2.07, 23.571], [2.946, 7.318, 23.569], [4.697, 1.747, 21.756], [9.947, 7.322, 23.571], [7.866, 3.226, 14.711], [1.729, 2.014, 14.988], [2.881, 8.052, 16.372], [8.195, 9.723, 21.559], [8.245, 0.188, 17.923], [1.25, 0.621, 17.878], [9.846, 6.988, 16.126], [2.902, 0.417, 19.946], [8.196, 6.998, 21.755], [1.252, 5.909, 17.995], [2.925, 5.667, 19.95], [6.379, 1.227, 17.842], [2.89, 8.419, 19.472], [6.5, 5.291, 19.773], [9.713, 1.578, 18.055], [6.446, 0.633, 22.046], [7.872, 2.689, 18.252], [2.856, 3.175, 19.648], [9.946, 9.762, 23.512], [1.198, 8.469, 23.143], [4.696, 9.72, 21.562], [1.198, 1.75, 21.756], [8.16, 9.387, 19.509], [1.259, 4.417, 19.354], [4.698, 4.471, 21.561], [6.448, 2.069, 23.572], [6.447, 9.76, 23.518], [4.697, 8.466, 23.145], [10.122, 3.155, 19.295], [8.196, 1.75, 21.755], [2.946, 0.633, 22.047], [2.989, 7.034, 18.02], [1.196, 6.999, 21.754], [4.732, 9.406, 19.508], [9.946, 5.884, 22.047], [4.698, 3.218, 23.145], [10.459, 4.69, 12.57], [8.362, 5.443, 17.825], [6.272, 1.623, 14.006], [2.786, 4.603, 15.026], [8.207, 5.34, 15.57], [1.34, 9.63, 15.934], [4.555, 5.657, 17.972], [6.182, 0.56, 15.945], [2.047, 3.728, 12.62], [10.052, 7.53, 14.495], [-0.058, 4.333, 15.208], [8.171, 7.978, 18.057], [1.658, 1.592, 12.419], [3.86, 2.24, 16.437], [1.44, 3.648, 15.75], [6.555, 6.78, 16.138], [9.25, 6.276, 13.655], [3.995, 1.818, 13.725], [9.096, 5.256, 11.07], [4.903, 8.774, 15.691], [9.953, 0.435, 19.858]]}, "run_times": ["melt and quench of 2 cells with the learned potential PET-MAD, 64 runs (165 atoms): 3,140 to 6,475 s each on 4 vCPUs (AMD EPYC, Intel Xeon).", "r²SCAN relaxation in VASP, 128 runs (165 atoms): 1,196 to 7,557 s each on 16 vCPUs (AMD EPYC, Intel Xeon).", "HSE06 single point in VASP, 4 runs (165 atoms): 1,632 to 2,377 s each on 16 vCPUs (AMD EPYC)."]}